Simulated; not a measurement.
{"formula": "Ra2PuO2(PO4)2", "space_group": "C2/m", "property": "relaxed structure and formation energy", "method": {"name": "r²SCAN", "program": "dft", "known_error": "On compounds of Pa to Cm in our tests, with or without rVV10, it missed over 50 measured formation enthalpies by 0.07 to 0.08 eV per atom and 147 volumes by 2.2% on average."}, "notes": ["DFT took every step of the relaxation. No distortion of lower symmetry was looked for, except any that an order of spins or orbitals brings, so the crystal may be unstable against one.", "The values with spin–orbit coupling rest on a further run, with no atom moved and the spins started along c. All the others leave it out. With Pa to Cm we haven't tested the coupling's effect on the formation energy against measurement, and it can differ much between functionals and between programs.", "The hull is built from a list of measured and predicted phases of these elements, in the same method. Most of those were relaxed by a learned potential and then loosely by DFT, which in a few left the potential's cell as it was.", "In our tests the cohesive energies of Th to Cm missed by up to 1 eV per atom.", "The density takes Pu's mass number as 244.", "A label such as O1 counts that element's sites, in the structure's order.", "Our list of phases has no other structure of this formula, so none was compared.", "Nearly all the compounds of Ra from which the hull is built are copies of like elements' compounds, so a missing competing phase is likelier than usual.", "A partly filled 5f shell has several states in r²SCAN, and a calculation can end in one that is up to 0.1 eV per atom above the lowest, with another gap and another ranking of the magnetic orders.", "The moments on plutonium are the spins alone, without the orbital moment, which opposes the spin and is usually as large or larger. The real moments on plutonium, and their order, may be quite different, or they may vanish.", "Radium and plutonium have no stable isotopes, so this crystal is radioactive.", "With spin–orbit coupling a gap in r²SCAN is usually too narrow, so it needn't be nearer the real one than the gap without.", "r²SCAN can choose the wrong magnetic order, or give one to a crystal that really has none."], "caution": "Some of these results are doubtful; see the notes after them.", "values": {"formation_energy_eV_per_atom": -2.944, "energy_above_hull_meV_per_atom": 0, "cohesive_energy_eV_per_atom": 5.7, "band_gap_eV": 1.64, "gap_is_direct": false, "least_direct_gap_eV": 1.69, "density_g_per_cm3": 6.18, "volume_Å3_per_atom": 16.46, "magnetic_order": "ferromagnetic", "kind_of_order_is_decided_in_this_method": false, "net_moment_μB_per_formula_unit": 2.0, "formation_energy_with_spin_orbit_eV_per_atom": -2.962, "band_gap_with_spin_orbit_eV": 1.45, "dimensions_of_bonding": 3, "is_polar": false, "nearest_neighbours_Å": {"P–O": 1.52, "Pu–O": 1.75, "Ra–O": 2.73}, "neighbours": {"Ra": "11 O at 2.73 to 3.38 Å", "Pu": "6 O (2 at 1.75 and 4 at 2.30 Å, the nearest two 180° apart) [PuO₆ octahedron, uneven bonds, angles 83 to 97°]", "P": "4 O (2 at 1.52 and 2 at 1.57 Å)", "O1": "1 Pu at 1.75 Å and 2 Ra at 3.38 Å", "O2": "1 P at 1.52 Å and 3 Ra (1 at 2.97 and 2 at 3.02 Å)", "O3": "1 P at 1.52 Å and 2 Ra at 2.73 and 2.82 Å", "O4": "1 P at 1.57 Å, 1 Pu at 2.30 Å and 2 Ra at 3.05 and 3.06 Å"}, "shortest_distances_of_other_pairs_Å": {"Ra–P": 3.45}, "lowest_mixture_of_other_formulas": [{"formula": "RaPu(PO4)2", "space_group": "C2/c", "share_of_atoms": 0.48, "formation_energy_eV_per_atom": -3.032, "structure_is_by_analogy": true}, {"formula": "Ra3(PO4)2", "space_group": "R-3m", "share_of_atoms": 0.347, "formation_energy_eV_per_atom": -3.074, "structure_is_by_analogy": true}, {"formula": "RaPu2O7", "space_group": "I4_1/amd", "share_of_atoms": 0.133, "formation_energy_eV_per_atom": -2.879, "structure_is_by_analogy": true}, {"formula": "O2", "space_group": "C2/m", "share_of_atoms": 0.04, "formation_energy_eV_per_atom": -0.028, "structure_is_from": "the Materials Project"}], "energy_above_that_mixture_meV_per_atom": -38}, "structure": {"cell": {"a": 12.747, "b": 5.532, "c": 7.167, "beta": 102.33}, "sites": [["Ra", "4i", 0.335, 0, 0.2926], ["Pu", "2a", 0, 0, 0], ["P", "4i", 0.3557, 0, 0.781], ["O", "4i", 0.0234, 0, 0.7676], ["O", "4i", 0.2464, 0, 0.6435], ["O", "4i", 0.4476, 0, 0.6774], ["O", "8j", 0.1365, 0.2761, 0.0825]], "relaxed_in": "r²SCAN", "before_relaxation": {"source": "a guess, made by putting other elements into another crystal's structure, with its cell estimated from like compounds, by learned potentials and a fit to DFT's volumes", "left_out_as_compressed": true, "compared_with": "the relaxed cell, which is over 3% larger"}}, "notes_on_the_results": {"notes": ["The lowest orders that were compared lie within 1 meV per magnetic atom of each other, so in this method the crystal would order only below about 10 K, if at all, unless other pairs of spins couple more strongly.", "Through its 11 O, Ra shares edges with 7 Ra, 3 Pu and 4 P, and a corner with 1 P. Through its 6 O, Pu shares edges with 6 Ra, and corners with 4 P. Through its 4 O, P shares edges with 4 Ra, and corners with 1 Ra and 2 Pu.", "The formation energy is relative to bcc Ra, distorted δ-Pu (not its usual form, antiferromagnetic in r²SCAN, unlike the real metal), black P (measured enthalpies usually start from red P or else from white P, which lies higher) and O₂ molecules.", "The relaxed crystal is itself among the listed phases, one built by analogy with a form of Ba₂UP₂O₁₀.", "The magnetic order is undecided, since the lowest states are too close to rank with confidence.", "The band gap is indirect, from Γ to the zone-boundary point k = (0.5, 0.5, −0.5). Both edges of the gap belong to the majority spin. The least direct gap within one spin lies at the zone-boundary point k = (0.5, 0.5, −0.5). r²SCAN puts the filled 5f levels of plutonium too high and the empty ones too low, so the real gap may be much wider than r²SCAN's, as it was by 1.5 to 2 eV in our tests of three dioxides. Here k is in the reciprocal axes of the conventional cell."]}, "run_times": {"relaxation_and_ground_state": ["r²SCAN single point, 7 runs (15 atoms): from 16 s (48 k-points, light settings) to 50 s (48 k-points, spin-polarised, light settings) on 4 vCPUs (Intel Xeon), summing to 4.5 min.", "r²SCAN single point, 14 runs (spin-polarised): from 17 s (30 atoms, 25 k-points, light settings) to 2.2 min (30 atoms, 120 k-points) on 16 vCPUs (Intel Xeon), summing to 12 min.", "r²SCAN relaxation (15 atoms, 48 k-points, spin-polarised, 9 steps): 1.9 min on 16 vCPUs (Intel Xeon).", "r²SCAN single point with band energies, 2 runs (15 atoms, 240 k-points, spin-polarised): 62 s (bands at 30 k-points) and 79 s (bands at 92 k-points) on 16 vCPUs (Intel Xeon).", "r²SCAN single point with band energies (15 atoms, 30 k-points, bands at 15 k-points, spin-polarised): 37 s on 4 vCPUs (Intel Xeon).", "r²SCAN+SOC single point with band energies, 2 runs (15 atoms, 30 k-points): 86 s (bands at 15 k-points) and 7.0 min (with a search for the band edges over many further k-points) on 16 vCPUs (Intel Xeon).", "Together these used 6.9 vCPU-hours."]}}